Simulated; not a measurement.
{"formula": "FeAl3", "space_group": "P4_2/mnm", "property": "surface energy and band edges", "of": {"face": "(1 0 1)", "terminations": ["half a plane of Al, with Al at 0.47 Å and Al at 0.94 Å beneath it as cut", "half a plane of Al, with Fe at 1.05 Å beneath it as cut"]}, "method": {"name": "r²SCAN on a slab, with HSE06 for the band edges that are marked so", "program": "dft", "known_error": "In our tests on ten faces, ionisation energies were on average 0.4 eV off in HSE06 and 0.8 in r²SCAN, and up to 1.1 and 1.7 too low (MgO), and seven faces' affinities 0.3 and 0.4 eV off on average, and up to 0.9 and 1.2; the surface energy is untested."}, "notes": ["The slab has no spin, so any moment that Fe would take up at the face is left out.", "The band edges are the crystal's own, and leave out the face's states in the gap, which either side may hold.", "The cut leaves half of one plane on each side, and a face that ends in a whole plane can have very different values.", "The cut breaks 21.8 Al–Al (2.75 to 2.97 Å) and 12.7 Fe–Al (2.35 to 2.44 Å) bonds per nm², for the two new faces together.", "The slab's two sides differ, so its energy and stress are their means, and any pair of numbers is in the order of the terminations.", "The slab is bare and stoichiometric. A learned potential (PET-OMat) chose its cut and starting positions, from which r²SCAN relaxed it, with its middle held. A reconstruction may have been missed.", "The remaining notes are on the crystal's structure and ground state.", "r²SCAN puts the magnetic metals Cr, Fe and Co too low in energy beside many of their compounds, so one that has been made can seem unstable, most of all where that element is among its competing phases.", "In an intermetallic compound, boride, carbide or silicide of a transition metal, the gap in r²SCAN can be too wide as well as too narrow."], "caution": "Some of these results are doubtful; see the notes after them.", "values": {"mean_surface_energy_J_per_m2": 2.0, "ionisation_energy_eV": [4.18, 4.61], "electron_affinity_eV": [3.9, 4.33], "ionisation_energy_hse06_eV": [4.31, 4.74], "electron_affinity_hse06_eV": [3.65, 4.09], "empty_surface_states_below_conduction_bottom_eV": 0.16, "mean_tensile_surface_stress_averaged_over_directions_N_per_m": 1.3, "outer_atoms_move_out_from_slab_middle_A": [{"Al": -0.43}, {"Al": -0.11}]}, "structure": {"cell": {"a": 6.239, "c": 6.265}, "sites": [["Fe", "4f", 0.1544, 0.1544, 0], ["Al", "4c", 0, 0.5, 0], ["Al", "8j", 0.344, 0.344, 0.2628]], "relaxed_in": "r²SCAN", "starting_structure": "a calculated one from the Alexandria database", "slab": {"atoms": 160, "thickness_A": 22.1, "surface_cell": {"a": 8.84, "b": 12.48, "gamma": 90.0}}}, "ground_state": {"method": "r²SCAN", "program": "dft", "energy_above_hull_meV_per_atom": 19, "magnetic_order": "none"}, "notes_on_the_results": {"notes": ["Relaxing moves Al atoms by up to 1.1 Å, so the values are of a face that has rearranged, and may no longer end as it was cut.", "Another cut of this face gives 2.04 J/m², as the mean of its two sides."]}, "run_times": {"this_property": ["The learned potential PET-OMat, first guess at the structure, which DFT may not use (16 atoms): 8 s on 4 vCPUs (AMD EPYC).", "The learned potential PET-OMat, screening and relaxations of candidate slabs, 3 runs (at most 128 atoms): from 89 s (1 face) to 6.2 min (13 faces) on 16 vCPUs, summing to 10 min.", "r²SCAN single point, 21 runs: from 19 s (48 atoms, 9 k-points, cell with vacuum) to 10 min (160 atoms, 35 k-points, cell with vacuum) on 16 vCPUs (Intel Xeon), summing to 54 min.", "r²SCAN single point, 5 runs: from 13 s (16 atoms, 150 k-points) to 36 s (32 atoms, 25 k-points, cell with vacuum) on 4 vCPUs (Intel Xeon), summing to 2.2 min.", "r²SCAN single point, 3 runs (16 atoms): from 16 s (891 k-points) to 3.4 min (882 k-points) on 4 vCPUs (Intel Xeon), summing to 4.6 min.", "r²SCAN single point (48 atoms, 49 k-points, cell with vacuum): 74 s on 16 vCPUs (Intel Xeon).", "r²SCAN single point, 2 runs: 5 s (32 atoms, 504 k-points) and 5 s (96 atoms, 28 k-points, cell with vacuum) on one H100 GPU.", "r²SCAN relaxation in a fixed cell, 4 runs (cell with vacuum): from 35 s (48 atoms, 9 k-points, 7 steps) to 80 s (96 atoms, 15 k-points, 5 steps) on 16 vCPUs (AMD EPYC), summing to 3.7 min.", "r²SCAN relaxation in a fixed cell, 9 runs (cell with vacuum): from 21 s (32 atoms, 16 k-points, 5 steps) to 4.3 min (160 atoms, 15 k-points, 6 steps) on 16 vCPUs (Intel Xeon), summing to 22 min.", "HSE06 single point with band energies (16 atoms, 54 k-points, bands at 3 k-points): 22 s on 16 vCPUs (Intel Xeon).", "r²SCAN single point with band energies, 2 runs (16 atoms, bands at 1 k-point): 11 s (5×5×5 k-mesh) and 13 s (54 k-points) on 4 vCPUs (Intel Xeon).", "r²SCAN single point with band energies, 3 runs (cell with vacuum): from 26 s (48 atoms, 25 k-points, bands at 10 k-points) to 7.5 min (160 atoms, 28 k-points, bands at 14 k-points) on 16 vCPUs (Intel Xeon), summing to 15 min.", "HSE06 single point, 5 runs (cell with vacuum): from 33 s (32 atoms, 9 k-points) to 18 min (96 atoms, 6 k-points) on 16 vCPUs (Intel Xeon), summing to 32 min.", "Together these used 38 vCPU-hours and 9 s of an H100.", "These runs were for 6 cuts of its faces together."]}}